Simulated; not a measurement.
{"series": "F adatoms on faces of Rh", "what_changes": "the face", "about": "These values are gathered from the members' own records, and the series may have further members that aren't given here. A pair of members is compared in the methods that have both. The methods disagree on it if two put it in opposite orders, each by more than any stated margin, and it's otherwise too close to tell if one is within that margin. Signs are counted likewise. A percentage is null where the mean size is within the margin. Agreement between methods doesn't show that they're right.", "quantities": [{"quantity": "barrier for hopping, in the easiest direction, in eV", "methods_and_checks": ["Plane-wave PAW in the DFT code. Sites and paths were searched on a learned potential that was corrected to each member's first method, and were converged in every semilocal one, while any hybrid's values are single points. A barrier for hopping is the highest saddle on the lowest route that was found from the adatom's lowest site to a copy of it, less that site's energy. On flat faces, mostly of metals, r²SCAN+rVV10's barriers have a median error of 26% against 87 measurements, which misses our mark of 20%."], "members": [{"member": "Rh(100)", "note": "Its own record lists a doubt.", "r²SCAN+rVV10": 0.15, "PBEsol": 0.196, "RPBE": 0.182}, {"member": "Rh(110)", "note": "Its own record lists a doubt.", "PBEsol": 0.159, "r²SCAN+rVV10": 0.156, "RPBE": 0.07}, {"member": "Rh(111)", "note": "Its own record lists a doubt.", "PBEsol": 0.156, "r²SCAN+rVV10": 0.157, "RPBE": 0.065}], "agreement": {"margin": 0.02, "all methods": {"on_each_member's_sign": {"agree": 3, "disagree": 0}, "on_each_pair's_order": {"agree": 0, "disagree": 0, "too_close_to_tell": 3}}, "PBEsol against r²SCAN+rVV10": {"on_each_member's_sign": {"agree": 3, "disagree": 0}, "on_each_pair's_order": {"agree": 0, "disagree": 0, "too_close_to_tell": 3}, "mean_difference": 0.016, "mean_absolute_difference_as_percent_of_the_mean_size": 10.8, "mean_absolute_difference_in_changes_between_members_as_percent_of_their_mean_size": null}, "RPBE against r²SCAN+rVV10": {"on_each_member's_sign": {"agree": 3, "disagree": 0}, "on_each_pair's_order": {"agree": 0, "disagree": 0, "too_close_to_tell": 3}, "mean_difference": -0.0487, "mean_absolute_difference_as_percent_of_the_mean_size": 45.4, "mean_absolute_difference_in_changes_between_members_as_percent_of_their_mean_size": null}}}, {"quantity": "adsorption energy, in eV", "methods_and_checks": ["Plane-wave PAW in the DFT code. Sites and paths were searched on a learned potential that was corrected to each member's first method, and were converged in every semilocal one, while any hybrid's values are single points. An adsorption energy is from the clean slab and the free atom, and is negative where the atom binds. Against 26 measured adsorption energies of metal atoms, nearly all on metals, r²SCAN+rVV10's median error is 26% (0.53 eV; always guessing the measured median gives 15%), and it binds too strongly in 21. That misses our mark of 10%."], "members": [{"member": "Rh(100)", "note": "Its own record lists a doubt.", "r²SCAN+rVV10": -3.987, "PBEsol": -4.175, "RPBE": -3.554}, {"member": "Rh(110)", "note": "Its own record lists a doubt.", "PBEsol": -4.234, "r²SCAN+rVV10": -3.959, "RPBE": -3.616}, {"member": "Rh(111)", "note": "Its own record lists a doubt.", "PBEsol": -3.938, "r²SCAN+rVV10": -3.73, "RPBE": -3.298}], "agreement": {"margin": 0.02, "all methods": {"on_each_member's_sign": {"agree": 3, "disagree": 0}, "on_each_pair's_order": {"agree": 2, "disagree": 1}}, "PBEsol against r²SCAN+rVV10": {"on_each_member's_sign": {"agree": 3, "disagree": 0}, "on_each_pair's_order": {"agree": 2, "disagree": 1}, "mean_difference": -0.224, "mean_absolute_difference_as_percent_of_the_mean_size": 5.7, "mean_absolute_difference_in_changes_between_members_as_percent_of_their_mean_size": 33.9}, "RPBE against r²SCAN+rVV10": {"on_each_member's_sign": {"agree": 3, "disagree": 0}, "on_each_pair's_order": {"agree": 2, "disagree": 1}, "mean_difference": 0.403, "mean_absolute_difference_as_percent_of_the_mean_size": 10.3, "mean_absolute_difference_in_changes_between_members_as_percent_of_their_mean_size": 35.0}}}]}